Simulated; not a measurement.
{"formula": "Ge2TeSe", "space_group": "Pmc2_1", "property": "surface energy and band edges", "of": {"face": "(0 1 0)", "termination": "GeTe, with GeSe at 1.70 Å beneath it as cut"}, "method": {"name": "r²SCAN+rVV10 on a slab, with HSE06 for the band edges that are marked so", "program": "dft", "known_error": "In our tests on ten faces, ionisation energies were on average 0.4 eV off in HSE06 and 0.8 in r²SCAN, and up to 1.1 and 1.7 too low (MgO), and seven faces' affinities 0.3 and 0.4 eV off on average, and up to 0.9 and 1.2; the surface energy is untested."}, "notes": ["The slab is bare and stoichiometric. A learned potential (PET-OMat) chose its cut and starting positions, from which r²SCAN+rVV10 relaxed it, with its middle held. A reconstruction may have been missed.", "The values leave out spin–orbit coupling."], "caution": "The crystal's structure or ground state is in some doubt; see the notes after the results.", "structure": {"cell": {"a": 4.072, "b": 4.213, "c": 11.829}, "sites": [["Ge", "2a", 0, 0.0604, 0], ["Ge", "2b", 0.5, 0.4622, 0.2355], ["Te", "2a", 0, 0.0589, 0.7636], ["Se", "2b", 0.5, 0.4644, 0.0196]], "relaxed_in": "r²SCAN+rVV10", "starting_structure": "a calculated one from the Alexandria database", "slab": {"atoms": 40, "thickness_A": 21.1, "surface_cell": {"a": 4.07, "b": 11.83, "gamma": 90.0}}}, "values": {"surface_energy_J_per_m2": 0.3, "ionisation_energy_eV": 4.72, "electron_affinity_eV": 4.4, "ionisation_energy_hse06_eV": 4.72, "electron_affinity_hse06_eV": 4.25, "gap_at_face_eV": 0.32, "tensile_surface_stress_averaged_over_directions_N_per_m": 0.6, "outer_atoms_move_out_from_slab_middle_A": {"Ge": -0.4, "Te": 0.0}}, "ground_state": {"method": "r²SCAN+rVV10", "program": "dft", "energy_above_hull_meV_per_atom": 66, "magnetic_order": "none"}, "notes_on_the_results": {"notes": ["The cut breaks 12.5 Ge–Te (3.01 to 3.16 Å) bonds per nm², besides 8.3 Ge–Se (3.24 Å) contacts, for the two new faces together.", "The remaining notes are on the crystal's structure and ground state.", "In r²SCAN+rVV10, a gap as narrow as this crystal's is often half the real one, or less."]}, "run_times": {"this_property": ["The learned potential PET-OMat, first guess at the structure, which DFT may not use (8 atoms): 8 s on 4 vCPUs (AMD EPYC).", "The learned potential PET-OMat, screening and relaxations of candidate slabs, 5 runs (at most 128 atoms): from 23 s (1 face) to 3.5 min (13 faces) on 16 vCPUs (AMD EPYC), summing to 6.6 min.", "r²SCAN+rVV10 relaxation in a fixed cell, 8 runs (cell with vacuum): from 30 s (24 atoms, 12 k-points, 6 steps) to 1.8 min (40 atoms, 12 k-points, 9 steps) on 16 vCPUs (AMD EPYC), summing to 7.3 min.", "r²SCAN+rVV10 single point, 20 runs: from 11 s (16 atoms, 49 k-points, cell with vacuum) to 3.4 min (80 atoms, 35 k-points, cell with vacuum) on 16 vCPUs (AMD EPYC), summing to 14 min.", "r²SCAN+rVV10 single point, 8 runs: from 13 s (8 atoms, 147 k-points) to 39 s (24 atoms, 8 k-points, cell with vacuum) on 4 vCPUs (AMD EPYC), summing to 3.0 min.", "r²SCAN+rVV10 single point with band energies, 4 runs (cell with vacuum): from 74 s (40 atoms, 21 k-points, bands at 21 k-points) to 91 s (48 atoms, 15 k-points, bands at 18 k-points) on 16 vCPUs (AMD EPYC), summing to 5.6 min.", "r²SCAN+rVV10 single point with band energies (8 atoms, 96 k-points, bands at 1 k-point): 10 s on 4 vCPUs (AMD EPYC).", "HSE06 single point with band energies (8 atoms, 96 k-points, bands at 9 k-points): 48 s on 16 vCPUs (AMD EPYC).", "HSE06 single point, 4 runs (cell with vacuum): from 58 s (24 atoms, 8 k-points) to 2.0 min (32 atoms, 6 k-points) on 16 vCPUs (AMD EPYC), summing to 6.1 min.", "Together these used 11 vCPU-hours.", "These runs were for 7 cuts of its faces together."]}}